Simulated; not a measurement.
{"formula": "ZnS", "space_group": "F-43m", "property": "a dopant's or impurity's charge states, levels and formation energy", "of": {"defect": "Nb on Zn's site"}, "series": ["Guests on Zn's site in ZnS (F-43m)", "Nb on Zn's site in different crystals"], "results": {"r²SCAN": {"method": {"name": "r²SCAN supercell at one k-point, searched from several starting structures in PBEsol, corrected for its size, and set against HSE06's band edges, with the energies of the states that are stable or nearly so from a larger supercell of 128 atoms", "program": "VASP 6.6.1 for the supercells and the alignment of the band edges, and our DFT code for the host's permittivities, gap in HSE06 and competing phases, with our own scripts for the search, the relaxations and the size correction", "known_error": "As it's run here, against 33 measured levels of 4d and 5d metals on a site (21 in Si or Ge), this method was 0.18 eV off on average, or 14% of the gap (35% at worst), and mostly too high, where guessing mid-gap is 26% off. Any that it didn't find in the gap (5) count as at its edge. That passed our mark. The tests of the method as it's run here weren't blind: the calculation, and our rules for which values count, were refined after results on those cases had been seen, though nothing was fitted to them. Formation energies were checked only for 8 interstitial 3d metals in Si, and were 0.43 eV (16%) from measured ones on average, and mostly too low.", "formation_energies": "They are VASP's, all shifted by under 0.01 eV, which is our DFT code's difference from it on single points at a charge of +1, each with its own elements. That is because VASP's PAW files here are lighter."}, "values": {"host_band_gap_in_HSE06_eV": 3.38, "stable_charges": [3, 2, 1, 0], "transition_levels": [{"charges": "+3/+2", "above_valence_band_eV": 0.35, "below_conduction_band_eV": 3.03}, {"charges": "+2/+1", "above_valence_band_eV": 0.82, "below_conduction_band_eV": 2.55}, {"charges": "+1/0", "above_valence_band_eV": 2.73, "below_conduction_band_eV": 0.65}], "formation_energy_with_fermi_level_at_valence_band_top_eV": {"+3": -1.02, "+2": -0.67, "+1": 0.15, "0": 2.88, "-1": 6.48}, "formation_energy_with_fermi_level_in_mid_gap_eV": 1.84, "growth_for_these_energies": {"favours_the_defect": "most", "chemical_potentials_from_elements_at_0_K_eV": {"Nb": -0.54, "Zn": -0.09}, "in_equilibrium_with": ["solid NbZn₃ from the Materials Project", "solid Nb₂S₃ from our own calculations"]}, "unpaired_electrons": {"+3": 0, "+2": 1, "+1": 2, "0": 3}, "capture_of_a_carrier": {"charge_before": 2, "captures": "electron", "zero_phonon_line_eV": 2.55, "relaxation_energy_eV": 0.33, "mean_phonon_energy_meV": 32, "huang_rhys_factor": 10.3, "classical_barrier_to_nonradiative_capture_eV": 3.74, "emission_peak_if_radiative_eV": 2.22, "emission_width_at_300_K_eV": 0.33}}, "bader_charges": {"method": "Bader's partition of r²SCAN's density in our DFT code, on VASP's structures and spins, in units of e. They are usually much smaller than formal charges.", "by_the_cell's_charge": {"+3": {"guest": 2.01, "atom_that_it_replaces": 0.97, "nearest_neighbours": [{"element": "S", "count": 4, "mean_charge": -0.89, "in_the_perfect_crystal": -0.97}]}, "+2": {"guest": 1.84, "atom_that_it_replaces": 0.97, "nearest_neighbours": [{"element": "S", "count": 4, "mean_charge": -0.95, "in_the_perfect_crystal": -0.97}]}, "+1": {"guest": 1.61, "atom_that_it_replaces": 0.97, "nearest_neighbours": [{"element": "S", "count": 4, "mean_charge": -1.0, "in_the_perfect_crystal": -0.97}]}, "0": {"guest": 1.35, "atom_that_it_replaces": 0.97, "nearest_neighbours": [{"element": "S", "count": 4, "mean_charge": -1.04, "in_the_perfect_crystal": -0.97}]}}}, "second_code": {"method": "Our DFT code repeated the stable states in r²SCAN as single points on VASP's structures and spins, with its own PAW files and its own energies of the elements. It then searched each for a lower electronic state, with the spin free and the atoms held. The structures, the band edges, any change in a larger supercell and any hydrogen-like estimate are taken from the first calculation, so those aren't checked.", "levels_above_valence_band": {"(+3/+2)": {"VASP_eV": 0.35, "dft_eV": 0.36, "difference_as_percent_of_the_gap": 0.4}, "(+2/+1)": {"VASP_eV": 0.82, "dft_eV": 0.82, "difference_as_percent_of_the_gap": 0.1}, "(+1/0)": {"VASP_eV": 2.73, "dft_eV": 2.74, "difference_as_percent_of_the_gap": 0.2}}, "formation_energy_from_the_elements_in_mid_gap": {"VASP_eV": 1.39, "dft_eV": 1.39, "difference_as_percent": 0.0}, "search_by_charge": {"+3": "It found no state more than 0.05 eV lower.", "+2": "It found no state more than 0.05 eV lower.", "+1": "It found no state more than 0.05 eV lower.", "0": "It found no state more than 0.05 eV lower."}}, "g0w0": {"method": "Our DFT code ran G₀W₀ from r²SCAN, without spin–orbit coupling, on the host's own cell, with a k-mesh of 4×4×4, and on the defect's closed shells, with the supercell's 54 sites and one k-point. A closed shell's quasiparticle gives the level with the atoms held, and our own code corrects that for the cell's size, taking its charge as a point. VASP's energy of the relaxation that follows is added where an electron leaves, and subtracted where one arrives. A level that takes several electrons at once is the mean of its steps. These levels weren't converged in the cell's size or checked against measurements, and a d or f level can depend strongly on the functional from which G₀W₀ starts.", "host's_gap_eV": 3.76, "levels": {"(+3/+2)": {"r²SCAN's_level_as_percent_of_HSE06's_gap": 10, "G₀W₀'s_level_above_its_valence_band_eV": 0.61, "as_percent_of_its_gap": 16, "steps": [{"from_charge": 3, "to_charge": 2, "G₀W₀'s_level_with_the_atoms_held_eV": 0.91, "r²SCAN's_relaxation_energy_eV": 0.34, "change_in_a_larger_supercell_eV": 0.04}]}}}}, "HSE06": {"method": {"name": "HSE06 supercell at one k-point, with the atoms relaxed from where r²SCAN left them after a search in PBEsol, and corrected for its size, with r²SCAN's changes of energy in a larger supercell of 128 atoms", "program": "Our DFT code, after the semilocal runs in VASP 6.6.1, with our own scripts for the search, the relaxations and the size correction", "known_error": "As it's run here, against 33 measured levels of 4d and 5d metals on a site (21 in Si or Ge), this method was 0.12 eV off on average, or 10% of the gap (32% at worst), and mostly too high, where guessing mid-gap is 26% off. Any that it didn't find in the gap (6) count as at its edge. That passed our mark. The tests of the method as it's run here weren't blind: the calculation, and our rules for which values count, were refined after results on those cases had been seen, though nothing was fitted to them."}, "values": {"host_band_gap_eV": 3.38, "stable_charges": [3, 2, 1, 0], "transition_levels": [{"charges": "+3/+2", "above_valence_band_eV": 0.22, "below_conduction_band_eV": 3.16}, {"charges": "+2/+1", "above_valence_band_eV": 0.74, "below_conduction_band_eV": 2.64}, {"charges": "+1/0", "above_valence_band_eV": 2.71, "below_conduction_band_eV": 0.67}], "capture_of_a_carrier": {"charge_before": 2, "captures": "electron", "zero_phonon_line_eV": 2.64, "relaxation_energy_eV": 0.37, "mean_phonon_energy_meV": 37, "huang_rhys_factor": 10.1, "classical_barrier_to_nonradiative_capture_eV": 3.49, "emission_peak_if_radiative_eV": 2.27, "emission_width_at_300_K_eV": 0.35}}}, "DD-RSH-CAM": {"method": {"name": "DD-RSH-CAM supercell at one k-point, with the atoms relaxed from where r²SCAN left them after a search in PBEsol, and corrected for its size, with r²SCAN's changes of energy in a larger supercell of 128 atoms", "program": "Our DFT code, after the semilocal runs in VASP 6.6.1, with our own scripts for the search, the relaxations and the size correction", "known_error": "As it's run here, against 31 measured levels of 4d and 5d metals on a site (21 in Si or Ge), this method was 0.17 eV off on average, or 13% of the gap (32% at worst), and mostly too high, where guessing mid-gap is 25% off. Any that it didn't find in the gap (6) count as at its edge. That passed our mark. It gave no value for 2 more. The tests of the method as it's run here weren't blind: the calculation, and our rules for which values count, were refined after results on those cases had been seen, though nothing was fitted to them."}, "values": {"host_band_gap_eV": 4.09, "stable_charges": [3, 2, 1, 0], "transition_levels": [{"charges": "+3/+2", "above_valence_band_eV": 0.5, "below_conduction_band_eV": 3.59}, {"charges": "+2/+1", "above_valence_band_eV": 1.04, "below_conduction_band_eV": 3.05}, {"charges": "+1/0", "above_valence_band_eV": 3.14, "below_conduction_band_eV": 0.95}], "capture_of_a_carrier": {"charge_before": 2, "captures": "electron", "zero_phonon_line_eV": 3.05, "relaxation_energy_eV": 0.39, "mean_phonon_energy_meV": 38, "huang_rhys_factor": 10.2, "classical_barrier_to_nonradiative_capture_eV": 4.54, "emission_peak_if_radiative_eV": 2.66, "emission_width_at_300_K_eV": 0.36}}}}, "agreement": "The functionals r²SCAN, HSE06 and DD-RSH-CAM agree that this defect can turn positive (a donor level), and that it is stable at a charge of +3, +2, +1 and 0. A level counts here however deep it is, and needn't dope the crystal. Of the levels that can be compared, (+3/+2) differs most: r²SCAN, HSE06 and DD-RSH-CAM put it 10%, 7% and 12% of the way up their gaps, and differ by 5% of the gap. These results aren't independent: the hybrids start from r²SCAN's structures and spins, or from each other's, and try no other charge, and r²SCAN takes HSE06's band edges.", "formation_energy_from_the_elements_in_mid_gap": {"about": "The guest comes from its element at 0 K, and any atom that it replaces returns to its own, so no compound limits their chemical potentials. The Fermi level is in the middle of HSE06's gap, and each method has its own lowest charge there. The elements have r²SCAN's structures and magnetic orders in each method, but for weak moments and moves worth under 0.05 eV, and any change that r²SCAN found in a larger supercell is added in each. Unless it's noted otherwise, the r²SCAN and rev-vdW-DF2 values are VASP's, shifted by our DFT code's difference from it on single points in r²SCAN. The HSE06 value comes from the same code and supercells as its levels, with no dispersion forces. The rev-vdW-DF2 value comes from single points in VASP on r²SCAN's structures and spins, at each charge within 0.5 eV of the lowest in r²SCAN. HSE06's and rev-vdW-DF2's formation energies haven't been checked against measurements. HSE06's value rests on elemental Nb, and a hybrid is poorly suited to a metal with partly filled d bands.", "r²SCAN": {"program": "VASP, shifted towards our DFT code", "charge": 1, "energy_eV": 1.39}, "HSE06": {"program": "our DFT code", "charge": 1, "energy_eV": 1.39, "by_charge_with_fermi_level_at_valence_band_top_eV": {"+3": -1.25, "+2": -1.03, "+1": -0.29, "0": 2.41}}, "rev-vdW-DF2": {"program": "VASP, shifted towards our DFT code", "charge": 1, "energy_eV": 1.83}, "agreement": {"on_the_sign": "they agree", "spread_eV": 0.44, "spread_as_percent_of_the_mean_size": 29}}, "explaining_quantities": {"about": "These are for the first supercell, and the charges that came out stable, except those whose energy is only an estimate. Each functional relaxes from the last one's structure, and stops once it's predicted to gain under 8 meV more (16 in r²SCAN, after its first step), so distances may be a few hundredths of an Å off its own minimum, or still the last one's. One k-point can split bonds that should be equal, by as much as 6% for a soft centre in a narrow gap, and so a splitting of that size doesn't show a real distortion. A guest's move off its site may be false too. Orbitals are Kohn–Sham ones at the supercell's one k-point, which misses the band edges, and count from that functional's own valence-band top with no correction for the cell's charge, so they aren't transition levels. The nearest atoms needn't all be bonded.", "host_band_edges_on_r²SCAN's_structure_with_the_mean_potentials_aligned": {"r²SCAN": {"valence_band_top_eV": 0.0, "conduction_band_bottom_eV": 2.7}, "HSE06": {"valence_band_top_eV": -0.45, "conduction_band_bottom_eV": 2.92}}, "host_static_permittivity_in_r²SCAN_principal_values": [8.5, 8.5, 8.5], "r²SCAN": {"moments_and_shares": "within VASP's atomic spheres", "nearest_atoms_of_the_replaced_atom_Å": {"S": [2.33, 2.33, 2.34, 2.34]}, "by_charge": {"+3": {"no_atom_moved_in_this_functional": true, "nearest_atoms_Å": {"S": [2.29, 2.3, 2.31, 2.32]}, "guest_off_its_site_Å": 0.08, "largest_move_of_a_host_atom_Å": 0.18, "the_cell's_moment_μB": 0, "highest_filled_orbital": {"eV": -0.23, "percent_on_the_guest": 1}, "lowest_empty_orbital": {"eV": 0.96, "percent_on_the_guest": 71}}, "+2": {"nearest_atoms_Å": {"S": [2.37, 2.37, 2.37, 2.38]}, "guest_off_its_site_Å": 0.05, "largest_move_of_a_host_atom_Å": 0.14, "the_cell's_moment_μB": 1, "moment_on_the_guest_μB": 0.73, "highest_filled_orbital": {"eV": 0.59, "percent_on_the_guest": 70}, "lowest_empty_orbital": {"eV": 1.04, "percent_on_the_guest": 74}}, "+1": {"nearest_atoms_Å": {"S": [2.41, 2.41, 2.42, 2.42]}, "guest_off_its_site_Å": 0.05, "largest_move_of_a_host_atom_Å": 0.1, "the_cell's_moment_μB": 2, "moment_on_the_guest_μB": 1.39, "highest_filled_orbital": {"eV": 0.93, "percent_on_the_guest": 74}, "lowest_empty_orbital": {"eV": 2.58, "percent_on_the_guest": 70}}, "0": {"nearest_atoms_Å": {"S": [2.43, 2.47, 2.47, 2.48]}, "guest_off_its_site_Å": 0.27, "largest_move_of_a_host_atom_Å": 0.37, "the_cell's_moment_μB": 3, "moment_on_the_guest_μB": 1.85, "highest_filled_orbital": {"eV": 2.27, "percent_on_the_guest": 70}, "lowest_empty_orbital": {"eV": 3.11, "percent_on_the_guest": 68}}}}, "HSE06": {"moments_and_shares": "Hirshfeld's and Voronoi's, in our DFT code", "nearest_atoms_of_the_replaced_atom_Å": {"S": [2.33, 2.33, 2.34, 2.34]}, "by_charge": {"+3": {"nearest_atoms_Å": {"S": [2.28, 2.29, 2.3, 2.3]}, "guest_off_its_site_Å": 0.06, "largest_move_of_a_host_atom_Å": 0.18, "the_cell's_moment_μB": 0, "highest_filled_orbital": {"eV": -0.27, "percent_on_the_guest": 1}, "lowest_empty_orbital": {"eV": 1.69, "percent_on_the_guest": 55}}, "+2": {"nearest_atoms_Å": {"S": [2.35, 2.35, 2.35, 2.35]}, "guest_off_its_site_Å": 0.06, "largest_move_of_a_host_atom_Å": 0.13, "the_cell's_moment_μB": 1, "moment_on_the_guest_μB": 0.78, "highest_filled_orbital": {"eV": 0.46, "percent_on_the_guest": 53}, "lowest_empty_orbital": {"eV": 1.85, "percent_on_the_guest": 59}}, "+1": {"nearest_atoms_Å": {"S": [2.39, 2.39, 2.4, 2.4]}, "guest_off_its_site_Å": 0.05, "largest_move_of_a_host_atom_Å": 0.08, "the_cell's_moment_μB": 2, "moment_on_the_guest_μB": 1.53, "highest_filled_orbital": {"eV": 0.89, "percent_on_the_guest": 59}, "lowest_empty_orbital": {"eV": 3.36, "percent_on_the_guest": 48}}, "0": {"nearest_atoms_Å": {"S": [2.41, 2.46, 2.46, 2.47]}, "guest_off_its_site_Å": 0.28, "largest_move_of_a_host_atom_Å": 0.37, "the_cell's_moment_μB": 3, "moment_on_the_guest_μB": 2.15, "highest_filled_orbital": {"eV": 2.39, "percent_on_the_guest": 53}, "lowest_empty_orbital": {"eV": 3.89, "percent_on_the_guest": 46}}}}, "DD-RSH-CAM": {"moments_and_shares": "Hirshfeld's and Voronoi's, in our DFT code", "nearest_atoms_of_the_replaced_atom_Å": {"S": [2.33, 2.33, 2.34, 2.34]}, "by_charge": {"+3": {"nearest_atoms_Å": {"S": [2.28, 2.28, 2.29, 2.3]}, "guest_off_its_site_Å": 0.06, "largest_move_of_a_host_atom_Å": 0.18, "the_cell's_moment_μB": 0, "highest_filled_orbital": {"eV": -0.28, "percent_on_the_guest": 1}, "lowest_empty_orbital": {"eV": 2.34, "percent_on_the_guest": 55}}, "+2": {"nearest_atoms_Å": {"S": [2.34, 2.34, 2.34, 2.34]}, "guest_off_its_site_Å": 0.06, "largest_move_of_a_host_atom_Å": 0.13, "the_cell's_moment_μB": 1, "moment_on_the_guest_μB": 0.79, "highest_filled_orbital": {"eV": 0.39, "percent_on_the_guest": 50}, "lowest_empty_orbital": {"eV": 2.53, "percent_on_the_guest": 58}}, "+1": {"nearest_atoms_Å": {"S": [2.39, 2.39, 2.4, 2.4]}, "guest_off_its_site_Å": 0.05, "largest_move_of_a_host_atom_Å": 0.09, "the_cell's_moment_μB": 2, "moment_on_the_guest_μB": 1.56, "highest_filled_orbital": {"eV": 0.78, "percent_on_the_guest": 57}, "lowest_empty_orbital": {"eV": 4.07, "percent_on_the_guest": 47}}, "0": {"nearest_atoms_Å": {"S": [2.41, 2.45, 2.45, 2.45]}, "guest_off_its_site_Å": 0.29, "largest_move_of_a_host_atom_Å": 0.37, "the_cell's_moment_μB": 3, "moment_on_the_guest_μB": 2.17, "highest_filled_orbital": {"eV": 2.53, "percent_on_the_guest": 52}, "lowest_empty_orbital": {"eV": 4.65, "percent_on_the_guest": 43}}}}}, "structure": {"host": {"relaxed_in": "r²SCAN", "relaxed_by": "our DFT code", "cell": {"a": 5.39}, "sites": [["Zn", "4a", 0, 0, 0], ["S", "4c", 0.25, 0.25, 0.25]], "starting_structure": "a measured one from the Crystallography Open Database"}, "defect_in_r²SCAN": {"supercell_vectors_Å": [[-8.085, 0.0, 8.085], [0.0, 8.085, 8.085], [-8.085, 8.085, 0.0]], "the_16_nearest_atoms_from_the_guest_by_charge_Å": {"+3": [["S", 1.29, 1.39, 1.28], ["S", -1.3, 1.37, -1.3], ["S", -1.38, -1.28, 1.34], ["S", 1.35, -1.28, -1.38], ["Zn", 2.77, -2.7, 0.08], ["Zn", 0.08, -2.71, 2.77], ["Zn", -2.8, -2.71, -0.11], ["Zn", -0.11, -2.71, -2.8], ["Zn", 2.77, -0.02, 2.76], ["Zn", -2.79, 0.18, 2.77], ["Zn", 2.78, 0.18, -2.8], ["Zn", -2.8, -0.03, -2.8], ["Zn", -0.12, 2.86, 2.77], ["Zn", 2.78, 2.86, -0.12], ["Zn", 0.09, 2.86, -2.8], ["Zn", -2.81, 2.87, 0.1]], "+2": [["S", -1.36, 1.41, -1.32], ["S", 1.36, 1.42, 1.31], ["S", -1.43, -1.34, 1.34], ["S", 1.42, -1.34, -1.35], ["Zn", 0.04, -2.7, 2.75], ["Zn", -0.05, -2.7, -2.77], ["Zn", 2.75, 0.0, 2.74], ["Zn", 2.78, -2.73, 0.06], ["Zn", -2.79, -2.72, -0.08], ["Zn", -2.76, 0.0, -2.76], ["Zn", -2.77, 0.12, 2.76], ["Zn", 2.76, 0.12, -2.77], ["Zn", 2.74, 2.81, -0.09], ["Zn", -2.75, 2.8, 0.07], ["Zn", -0.08, 2.82, 2.76], ["Zn", 0.06, 2.82, -2.77]], "+1": [["S", 1.4, -1.36, -1.41], ["S", -1.41, -1.36, 1.4], ["S", 1.38, 1.43, 1.37], ["S", -1.38, 1.43, -1.38], ["Zn", 2.74, -2.69, 0.02], ["Zn", 0.02, -2.69, 2.74], ["Zn", -0.04, -2.69, -2.75], ["Zn", -2.75, -2.69, -0.04], ["Zn", 2.73, 0.03, 2.73], ["Zn", -2.74, 0.08, 2.73], ["Zn", 2.73, 0.08, -2.74], ["Zn", -2.74, 0.03, -2.74], ["Zn", -0.04, 2.78, 2.72], ["Zn", 2.72, 2.78, -0.04], ["Zn", -2.73, 2.78, 0.03], ["Zn", 0.03, 2.78, -2.73]], "0": [["S", -1.42, 1.36, -1.43], ["S", 1.53, -1.54, -1.19], ["S", -1.19, -1.54, 1.53], ["S", 1.55, 1.17, 1.54], ["Zn", -2.6, 2.58, 0.17], ["Zn", 0.18, 2.58, -2.61], ["Zn", -2.61, -0.23, -2.62], ["Zn", 0.18, 2.53, 2.86], ["Zn", 2.86, 2.53, 0.17], ["Zn", -2.54, -0.18, 2.85], ["Zn", 2.86, -0.18, -2.54], ["Zn", -2.54, -2.86, 0.16], ["Zn", 0.17, -2.86, -2.54], ["Zn", 2.85, -2.86, 0.16], ["Zn", 0.17, -2.86, 2.85], ["Zn", 2.86, -0.19, 2.86]]}}}, "notes": {"on all the methods": ["Charges from +3 to −1 were calculated, in a supercell of 54 atoms whose images lie 11.4 Å apart. There, at one mean-value k-point, away from Γ, VASP relaxed 43 defect structures with PBEsol, and then, with r²SCAN, the best at each charge that the defect held. A relaxation stops, often at its first step in the second functional, once it is predicted to gain under 4 meV more in the first or 8 meV in the second (16 after its first step), and that gain is counted. One that runs out of steps may have up to 50 meV left. The size correction (after Kumagai and Oba) uses a static permittivity of 8.5. Of the structures in PBEsol, 24 began from random distortions, at charges of +3, +2, +1 and 0. Where PBEsol left other forms near the best there, the lowest few were relaxed in r²SCAN too. That stage found no clearly lower state that is counted. Afterwards the best structure was relaxed again in r²SCAN with another net moment: 2 μB at −1 and 4 μB at −1. Such starting structures were picked by the spins that a hybrid or a second code had found in a first pass, by close d orbitals, or by the next charge's new spin. That gave a lower state, in the first supercell by 0.50 eV at −1 (from 0 to 4 μB).", "Only the nearest neighbours are listed, so longer bonds may be left out.", "Every value leaves out spin–orbit coupling, which in r²SCAN narrows the host's gap by 0.02 eV (1%).", "The host was relaxed with its symmetry kept. On a coarser k-mesh that both codes took, VASP's gap with the supercell's PAW files differs from our DFT code's in HSE06 by −0.023 eV (−0.7%), and in DD-RSH-CAM by −0.018 eV (−0.4%).", "DD-RSH-CAM's share of exact exchange comes from the electronic permittivity in r²SCAN, and wasn't made self-consistent. Fitted to the screening in the random-phase approximation on r²SCAN's bands, its inverse range is 1.30 Å⁻¹.", "The search can still miss a lower structure. In 91 settled defects of a random sample, twelve further random starting structures at each charge that they held lowered the least energy at some Fermi level by over 0.1 eV in 11, in r²SCAN's first supercell. The median of those falls was 0.4 eV (17% of the gap), and the largest 1.9 eV. Counting unstable charges too, 27 of 424 states fell by over 0.1 eV. This record's values include no such further random structures.", "To scale any error here, 0.1 eV is 3% of this crystal's gap in HSE06. The tests and other runs of ours that the methods' notes cite mostly used earlier builds of the programs."], "on r²SCAN": ["Aligned by the mean electrostatic potential, HSE06's valence-band top lies 0.45 eV below r²SCAN's, and its conduction-band bottom 0.22 eV above r²SCAN's, whose gap is 2.70 eV with the supercell's settings. Unless it is said below, a deep level stays put while those edges move, so its depth changes by that edge's shift.", "With r²SCAN, VASP also relaxed the states that are stable or nearly so in a larger supercell, of 128 atoms whose images lie 15.2 Å apart, and corrected them likewise. That changed their energies by +0.02 eV at +3, +0.05 eV at +2, +0.02 eV at +1, +0.02 eV at 0 and −0.04 eV at −1. The results include those changes, while the structures and the relaxation that follows a capture are the first cell's. Any other charge takes the change of the nearest one that was repeated. Counting from the valence-band top, the first cell alone gave (+3/+2) at 0.32 eV; (+2/+1) at 0.86 eV; (+1/0) at 2.72 eV.", "No negative state was found to be stable in the gap (though the crossing (0/−1) lies only 0.22 eV inside the conduction band).", "At a charge of +3, it has 4 S at 2.30 Å, where Zn had 4 S at 2.33 Å. At a charge of +2, with one unpaired electron and 87% of the atoms' spin on one Nb, it has 4 S at 2.37 Å, where Zn had 4 S at 2.33 Å. At a charge of +1, with two unpaired electrons and 87% of the atoms' spin on one Nb, it has 4 S at 2.41 Å, where Zn had 4 S at 2.33 Å. At a charge of 0, with three unpaired electrons and 86% of the atoms' spin on one Nb, it has 4 S at 2.43 to 2.48 Å, where Zn had 4 S at 2.33 Å, and lies 0.3 Å off the site.", "At a charge of +2 the defect can capture an electron from the conduction-band bottom, which frees 2.55 eV. The atoms then move, by 1.7 amu^½ Å in mass-weighted distance, and give 0.33 eV to phonons, so the emission peaks at 2.22 eV. Of that relaxation, 0.10 eV is the correction for the cell's size, mostly for the ions' polarisation beyond it. The motion and its forces are only those within the cell. By the forces that set off that motion, the phonons' mean energy is 32 meV, and so the Huang–Rhys factor is 10. That makes the band 0.24 eV wide at half its height in the cold, and 0.33 eV at 300 K. The two states' parabolas cross 3.7 eV up, which is the classical barrier to capture without light. Any error in HSE06's gap passes into these energies. Stiff modes rule the phonons' mean energy, so the Huang–Rhys factor is a lower bound. This isn't the light of a transition within Nb's own d or f shells, which wasn't calculated. In our tests of an earlier version of this method in GaN, emission peaks were 0.15 to 0.9 eV too low, or 4 to 26% of its gap.", "Where Nb has a partly filled d or f shell, its levels are less sure, since r²SCAN misplaces such a shell.", "With the Fermi level less than 0.34 eV above the valence-band top its energy is below zero, so it would form until it had pushed the Fermi level back.", "The size correction reaches 2.3 eV in the first supercell, so the energy at a charge of +3 is less sure. The level (+3/+2) lies inside r²SCAN's own valence band, and would leave the gap if it moved with that edge to HSE06's. HSE06 often makes so wide a gap too narrow, by a few tenths of an eV or, in the widest, by over 2 eV, so levels may lie further from one edge or both than is given, and one just inside the true gap may be missed. The edges' error also passes into the formation energies of charged states, and of those with a shallow or localised carrier.", "The chemical potentials rest on energies at 0 K in r²SCAN, by our DFT code, of the elements, the host and any competing phases, each relaxed within its symmetry and searched for lower magnetic states in small cells. Those phases were picked from lists of known and predicted crystals by earlier calculations and learned potentials' estimates, so one may have been missed. Unmeasured cells that seem to be only the host with a little of the guest weren't counted.", "The potentials depend on a compound of which our lists have no measured structure. If it isn't really so stable, the defect would usually cost less."], "on HSE06": ["Our DFT code then relaxed the perfect cell and seven of the defect's structures in HSE06, on the same lattice. The perfect cell's atoms hardly moved. The valence-band top is the perfect cell's highest level, moved by HSE06's step from its k-point to the true top, and the gap of 3.4 eV is HSE06's by our DFT code.", "At each structure's end our DFT code searched for a lower electronic state, with the net spin free. The atoms were held in that search, so it can miss a state that is lower only once they have moved. For the states that count it found none more than 0.03 eV lower.", "With r²SCAN, VASP also relaxed the states that are stable or nearly so in a larger supercell, of 128 atoms whose images lie 15.2 Å apart, and corrected them likewise. That changed their energies by +0.02 eV at +3, +0.05 eV at +2, +0.02 eV at +1, +0.02 eV at 0 and −0.04 eV at −1. HSE06 wasn't run in that cell, and its energies at those charges are given the same changes. Any other charge takes the change of the nearest one that was repeated.", "As the Fermi level rises through the gap, the defect's charge goes from +3 to +2, then +1, then 0. (+3/+2) lies 0.22 eV above the valence-band top and 3.16 eV below the conduction-band bottom. (+2/+1) lies 0.74 eV above the valence-band top and 2.64 eV below the conduction-band bottom. (+1/0) lies 2.71 eV above the valence-band top and 0.67 eV below the conduction-band bottom. No negative state was found to be stable in the gap (though the crossing (0/−1) lies only 0.24 eV inside the conduction band).", "Counting from the valence-band top, the study from r²SCAN's energies, in the same gap, has (+3/+2) at 0.35 eV; (+2/+1) at 0.82 eV; (+1/0) at 2.73 eV.", "At a charge of +3, it has 4 S at 2.29 Å, where Zn had 4 S at 2.33 Å. At a charge of +2, with one unpaired electron and 78% of the atoms' spin on one Nb, it has 4 S at 2.35 Å, where Zn had 4 S at 2.33 Å. At a charge of +1, with two unpaired electrons and 76% of the atoms' spin on one Nb, it has 4 S at 2.39 Å, where Zn had 4 S at 2.33 Å. At a charge of 0, with three unpaired electrons and 72% of the atoms' spin on one Nb, it has 4 S at 2.41 to 2.47 Å, where Zn had 4 S at 2.33 Å, and lies 0.3 Å off the site.", "The defect's own relaxation in HSE06 gained 0.01 eV at +3, 0.02 eV at +2, 0.00 eV at +1, 0.00 eV at 0 and 0.01 eV at −1.", "At a charge of +2 the defect can capture an electron from the conduction-band bottom, which frees 2.64 eV. The atoms then move, by 1.7 amu^½ Å in mass-weighted distance, and give 0.37 eV to phonons, so the emission peaks at 2.27 eV. Of that relaxation, 0.11 eV is the correction for the cell's size, mostly for the ions' polarisation beyond it. The motion and its forces are only those within the cell. By the forces that set off that motion, the phonons' mean energy is 37 meV, and so the Huang–Rhys factor is 10. That makes the band 0.27 eV wide at half its height in the cold, and 0.35 eV at 300 K. The two states' parabolas cross 3.5 eV up, which is the classical barrier to capture without light. Any error in HSE06's gap passes into these energies. Stiff modes rule the phonons' mean energy, so the Huang–Rhys factor is a lower bound. This isn't the light of a transition within Nb's own d or f shells, which wasn't calculated. This hybrid's light, as it's calculated here, wasn't checked against measurement.", "Where Nb has a partly filled d or f shell, its levels are less sure, since its starting structures and spins come from semilocal functionals, and a hybrid too can misplace such a shell. That near the valence-band top, and at so high a charge, (+3/+2) may not lie in the gap at all, given the error of the correction for the cell's size.", "HSE06 often makes so wide a gap too narrow, by a few tenths of an eV or, in the widest, by over 2 eV, so levels may lie further from one edge or both than is given, and one just inside the true gap may be missed."], "on DD-RSH-CAM": ["Our DFT code then relaxed the perfect cell and seven of the defect's structures in DD-RSH-CAM, on the same lattice. The perfect cell's atoms hardly moved. The valence-band top is the perfect cell's highest level, moved by DD-RSH-CAM's step from its k-point to the true top, and the gap of 4.1 eV is DD-RSH-CAM's by our DFT code. DD-RSH-CAM's share of exact exchange falls from 100% at short range to 18% at long range, which is the inverse of the crystal's electronic permittivity, and is half way between at 0.4 Å.", "At each structure's end our DFT code searched for a lower electronic state, with the net spin free. The atoms were held in that search, so it can miss a state that is lower only once they have moved. For the states that count it found none more than 0.03 eV lower.", "With r²SCAN, VASP also relaxed the states that are stable or nearly so in a larger supercell, of 128 atoms whose images lie 15.2 Å apart, and corrected them likewise. That changed their energies by +0.02 eV at +3, +0.05 eV at +2, +0.02 eV at +1, +0.02 eV at 0 and −0.04 eV at −1. DD-RSH-CAM wasn't run in that cell, and its energies at those charges are given the same changes. Any other charge takes the change of the nearest one that was repeated.", "As the Fermi level rises through the gap, the defect's charge goes from +3 to +2, then +1, then 0. (+3/+2) lies 0.50 eV above the valence-band top and 3.59 eV below the conduction-band bottom. (+2/+1) lies 1.04 eV above the valence-band top and 3.05 eV below the conduction-band bottom. (+1/0) lies 3.14 eV above the valence-band top and 0.95 eV below the conduction-band bottom. No negative state was found to be stable in the gap (though the crossing (0/−1) lies only 0.01 eV inside the conduction band).", "Counting from the valence-band top, the study from r²SCAN's energies, in HSE06's gap of 3.4 eV, has (+3/+2) at 0.35 eV; (+2/+1) at 0.82 eV; (+1/0) at 2.73 eV. That puts (+3/+2) 3.03 eV, (+2/+1) 2.55 eV and (+1/0) 0.65 eV below HSE06's conduction-band bottom.", "At a charge of +3, it has 4 S at 2.29 Å, where Zn had 4 S at 2.33 Å. At a charge of +2, with one unpaired electron and 79% of the atoms' spin on one Nb, it has 4 S at 2.34 Å, where Zn had 4 S at 2.33 Å. At a charge of +1, with two unpaired electrons and 78% of the atoms' spin on one Nb, it has 4 S at 2.40 Å, where Zn had 4 S at 2.33 Å. At a charge of 0, with three unpaired electrons and 72% of the atoms' spin on one Nb, it has 4 S at 2.41 to 2.45 Å, where Zn had 4 S at 2.33 Å, and lies 0.3 Å off the site.", "The defect's own relaxation in DD-RSH-CAM gained 0.03 eV at +3, 0.04 eV at +2, 0.01 eV at +1, 0.01 eV at 0 and 0.02 eV at −1.", "At a charge of +2 the defect can capture an electron from the conduction-band bottom, which frees 3.05 eV. The atoms then move, by 1.7 amu^½ Å in mass-weighted distance, and give 0.39 eV to phonons, so the emission peaks at 2.66 eV. Of that relaxation, 0.11 eV is the correction for the cell's size, mostly for the ions' polarisation beyond it. The motion and its forces are only those within the cell. By the forces that set off that motion, the phonons' mean energy is 38 meV, and so the Huang–Rhys factor is 10. That makes the band 0.29 eV wide at half its height in the cold, and 0.36 eV at 300 K. The two states' parabolas cross 4.5 eV up, which is the classical barrier to capture without light. Any error in DD-RSH-CAM's gap passes into these energies. Stiff modes rule the phonons' mean energy, so the Huang–Rhys factor is a lower bound. This isn't the light of a transition within Nb's own d or f shells, which wasn't calculated. This hybrid's light, as it's calculated here, wasn't checked against measurement.", "Where Nb has a partly filled d or f shell, its levels are less sure, since its starting structures and spins come from semilocal functionals, and a hybrid too can misplace such a shell."]}, "run_times": ["HSE06 single point, with a search for lower states, in our DFT code, 2 runs (54 atoms): 116 s each on 8 vCPUs (AMD EPYC).", "HSE06 relaxation, with a search for lower states, in our DFT code, 8 runs (54 atoms): 53 to 876 s each on 8 vCPUs (AMD EPYC, Intel Xeon).", "HSE06 band edges of the host in our DFT code (2 atoms): 4 s on 16 vCPUs (AMD EPYC).", "DD-RSH-CAM single point, with a search for lower states, in our DFT code, 2 runs (54 atoms): 165 to 175 s each on 8 vCPUs (AMD EPYC).", "DD-RSH-CAM relaxation, with a search for lower states, in our DFT code, 8 runs (54 atoms): 70 to 2,171 s each on 8 vCPUs (AMD EPYC, Intel Xeon).", "DD-RSH-CAM band edges of the host in our DFT code (2 atoms): 7 s on 16 vCPUs (AMD EPYC).", "HSE06 single point of a reference in our DFT code, 2 runs (1 to 2 atoms): 15 to 20 s each on 8 vCPUs (AMD EPYC).", "r²SCAN single point, with a search for lower states, in our DFT code, 5 runs (54 atoms): 30 to 119 s each on 8 vCPUs (AMD EPYC, Intel Xeon).", "r²SCAN single point of a reference in our DFT code, 2 runs (1 to 2 atoms): 3 to 4 s each on 8 vCPUs (AMD EPYC).", "G₀W₀ of the host in our DFT code (2 atoms): 7 s on 16 vCPUs (AMD EPYC).", "G₀W₀ of a doped supercell in our DFT code (54 atoms): 57 s on 16 vCPUs (Intel Xeon)."]}